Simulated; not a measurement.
{"formula": "Cs2LiPuI5", "space_group": "Cmc2_1", "property": "orbital make-up of the electronic states", "method": {"name": "r²SCAN+U (U = 1 eV on Pu), with Löwdin's projections of the states", "program": "dft", "known_error": "We haven't tested it with a U on an f shell, and without a U another choice of orbitals often changes a share by 10 to 60% of itself, and typically moves a centre by 0.1 eV, or by 0.3 for an early metal's d and 0.7 for a metal's p."}, "notes": ["The DFT code projects the states on free atoms' orbitals, made orthogonal by Löwdin's method, and our own script averages over energy, so counts and shares are approximate.", "A shell's centre is the mean energy of the middle 80% of its filled states, over all its element's atoms, and its marks are the means around their 10% and 90% points. Its count includes its share of the bonds, so a formally empty shell has one too.", "Energies are from the valence-band top, and states are counted down to −12 eV, or −17 for Cs 5p, Pu 6d and I 5p. A shell may have gaps between its marks, so its centre is a mean and needn't be a level. Weight in a distant band can pull a mark far out, and the centre too.", "The U lowers the filled states of the shell that it acts on and raises the empty ones, so these figures depend on its size.", "In reality the 5f states of Pu are much changed by spin–orbit coupling and by correlation, which are left out, so their figures are only a rough guide.", "The shares of the highest filled and the lowest empty state are means over any states that are degenerate with them. Those within 0.3 eV can differ, since a flatter band nearby can outweigh that state.", "The rest of the states lies in shells that aren't named, such as most elements' outer s, or in no orbital, as between the atoms. Most metals' empty p shells aren't projected on, so their neighbours' counts and shares take in part of that weight.", "The empty d shell of Cs isn't projected on, so the other atoms' shares take in part of that weight.", "The d shell of Pu is wide enough to take in part of the neighbours' states, so its weight in the filled states can be too high.", "These states are calculated without spin–orbit coupling, which would split Cs 5p and I 5p.", "The remaining notes are on the crystal's structure and ground state.", "In our tests, r²SCAN+U put plutonium's dihalides, Pu₂Cl₅ and Pu₂Br₅ 40 to 110 meV per atom below mixtures of the metal and the trihalide. That is doubtful, since a study of the phase diagram of Pu and PuCl₃ found no lower chloride (Los Alamos report LADC-5728).", "The ground state's two gaps alone don't show whether spin–orbit coupling has inverted the bands.", "With spin–orbit coupling a gap in r²SCAN+U is usually too narrow, unless the bands are inverted, so it needn't be nearer the real one than the gap without.", "r²SCAN+U can choose the wrong magnetic order, or give one to a crystal that really has none."], "caution": "The crystal's structure or ground state is in some doubt; see the notes after the results.", "values": {"filled_shells": {"Cs 5p": {"electrons_per_atom": 6.0, "centre_eV": -10.12, "lower_mark_eV": -10.2, "upper_mark_eV": -10.0}, "Pu 6d": {"electrons_per_atom": 1.4, "centre_eV": null, "lower_mark_eV": null, "upper_mark_eV": -3.8}, "Pu 5f": {"electrons_per_atom": 6.0, "centre_eV": -0.4, "lower_mark_eV": -0.9, "upper_mark_eV": -0.1}, "I 5p": {"electrons_per_atom": 5.5, "centre_eV": -3.95, "lower_mark_eV": -4.8, "upper_mark_eV": -3.3}}, "shares_within_0.3_eV_of_the_valence_band_top_percent": {"Pu 5f": 97, "I 5p": 1, "Pu 6d": 1, "the rest": 1}, "shares_within_0.3_eV_of_the_conduction_band_bottom_percent": {"Pu 6d": 72, "I 5p": 4, "Pu 5f": 2, "the rest": 23}, "shares_of_the_highest_filled_state_percent": {"Pu 5f": 95, "I 5p": 4}, "shares_of_the_lowest_empty_state_percent": {"Pu 6d": 74, "I 5p": 2, "the rest": 24}, "other_spins_edge_below_the_valence_band_top_eV": 3.02, "other_spins_edge_above_the_conduction_band_bottom_eV": 0.72, "top_and_bottom_have_opposite_spins": false}, "structure": {"cell": {"a": 4.892, "b": 22.168, "c": 15.483}, "sites": [["Cs", "4a", 0, 0.1096, 0], ["Cs", "4a", 0, 0.1266, 0.3723], ["Li", "4a", 0, 0.4382, 0.246], ["Pu", "4a", 0, 0.2047, 0.6689], ["I", "4a", 0, 0.0577, 0.6535], ["I", "4a", 0, 0.2871, 0.0284], ["I", "4a", 0, 0.3116, 0.3106], ["I", "4a", 0, 0.3488, 0.6834], ["I", "4a", 0, 0.4987, 0.3968]], "relaxed_in": "r²SCAN+U (U = 1 eV on Pu)", "starting_structure": "a calculated one from the Alexandria database"}, "ground_state": {"method": "r²SCAN+U", "program": "dft", "energy_above_hull_meV_per_atom": 0, "magnetic_order": "ferromagnetic", "kind_of_order_is_decided_in_this_method": false}, "notes_on_the_results": {"notes": ["Part of Pu 6d lies far down, among the s bands, which pull its lower mark down to −14.3 eV, and can pull its centre too, which comes out at −6.07 eV, so neither is given as a value.", "The highest energy at which Cs 5p holds most of the states is −9.96 eV, and the next band begins 4.60 eV above that.", "The remaining notes are on the crystal's structure and ground state.", "The ground state's moments on plutonium are the spins alone, without the orbital moments that spin–orbit coupling brings. The real moments on plutonium, and their order, may be quite different, or they may vanish.", "The magnetic order is undecided, since the lowest states are too close to rank with confidence.", "The gap depends on the order: in r²SCAN+U and on the same k-points, another state, with opposed spins and no net moment, has a gap that is 0.11 eV wider.", "The electrons with a U may settle in several states, and this is the lowest that a search found in this cell."]}, "run_times": {"this_property": ["r²SCAN+U single point with density of states (18 atoms, 108 k-points, 576-point k-mesh for the density of states, spin-polarised): 27 min on 16 vCPUs (Intel Xeon)."]}}